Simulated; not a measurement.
{"formula": "GaTaO4", "space_group": "P2/c", "property": "doping limits", "method": {"name": "r²SCAN supercells of the charged native defects, at one k-point, corrected for their size, and set against HSE06's band edges, with the energies of some that come near setting a limit from a larger supercell of 192 atoms", "program": "VASP 6.6.1, with our DFT code for the band edges and the permittivity, and pydefect 0.10.1 for the correction", "known_error": "Where two crystals' limits differed by 0.75 eV or more, the one with the lower value had reached the higher measured carrier density in 26 of 26 p-type pairs, mostly against three oxides, and 36 of 47 n-type ones, and in wide gaps the limits can be too hopeful by 0.7 eV or more."}, "notes": ["The limits are from vacancies of Ga, Ta and O; interstitial Ga, Ta and O; the antisites O on Ga, O on Ta, Ga on O, Ta on O, Ta on Ga and Ga on Ta. Net charges are in brackets, with any spin. With its electrons paired, each is taken at its usual charges, or, if it has none, at growing charges of both signs, up to one that is too great for it, and beyond 4 only as far as its ions' full charges lead. Unpaired electrons are tried where one of those states has a level for them. A listed state needn't be the defect's stable one anywhere in the gap, and at a high charge may include carriers that the host traps beside it. The supercell has 96 atoms, and its images lie 10.7 Å apart. There, at one mean-value k-point, away from Γ, VASP relaxed 124 defect structures with PBEsol, and then, with r²SCAN, each defect's best at each charge that it held. A relaxation stops, often at its first step in the second functional, once it is predicted to gain under 4 meV more in the first or 8 meV in the second, and that gain is counted. One that runs out of steps may have up to 50 meV left. The size correction (after Kumagai and Oba) uses a static permittivity of 19 to 26 by axis.", "A limit is the Fermi level at which the first of these native defects costs nothing, and says nothing of whether a dopant dissolves or is shallow.", "The remaining notes are on the crystal's structure and ground state.", "In a wide-gap oxide of Ti, V, Nb, Ta, Mo or W, the gap in r²SCAN is typically 0 to 15% below the measured edge of absorption, by our tests."], "structure": {"cell": {"a": 4.595, "b": 5.574, "c": 4.966, "beta": 90.53}, "sites": [["Ga", "2e", 0, 0.1617, 0.25], ["Ta", "2f", 0.5, 0.6797, 0.25], ["O", "4g", 0.229, 0.1139, 0.9206], ["O", "4g", 0.2718, 0.386, 0.4194]], "relaxed_in": "r²SCAN", "starting_structure": "a calculated one from the Materials Cloud three-dimensional crystals database, as copied in the data set Massive Atomic Diversity"}, "values": {"host_band_gap_eV": 5.14, "p_type_limit_above_valence_band_eV": 2.19, "n_type_limit_below_conduction_band_eV": 0.59, "growth_for_these_limits": "the best for each doping"}, "ground_state": {"method": "r²SCAN", "program": "our DFT code", "energy_above_hull_meV_per_atom": 0, "magnetic_order": "none"}, "notes_on_the_results": {"notes": ["Aligned by the mean electrostatic potential, HSE06's valence-band top lies 0.75 eV below r²SCAN's, and its conduction-band bottom 0.32 eV above r²SCAN's, whose gap is 4.07 eV with the supercell's settings. These values leave out spin–orbit coupling, which hardly changes the ground state's gap. HSE06 can make a gap this wide too narrow, and both limits too hopeful. In our tests the limits were up to 0.7 eV too hopeful in main-group oxides and nitrides, and the gaps fell shortest in salts, while those of titanates and a tantalate were about right. The chemical potentials are bounded by the crystal's competing phases, calculated in our DFT code with r²SCAN at 0 K, and by O₂ at 1000 K and 1 bar, with free energies from CODATA and the NIST-JANAF tables. Any lower form of its own formula is ignored.", "With r²SCAN, VASP also relaxed the defects that come within 0.2 eV of setting a limit in a larger supercell, of 192 atoms whose images lie 13.5 Å apart, and corrected them likewise. That changed their energies by +0.04 eV for Ta on Ga (2+), +0.02 eV for Ga on Ta (2−) and +0.11 eV for the Ga vacancy (3−). The results include those changes, while the structures and the other defects' energies are the first cell's. The first cell alone gave a p-type limit of 2.21 eV and an n-type limit of 0.60 eV. In our tests, doubling the cell once more moved such defects' pinning levels by 0.03 eV on average, either way, and by 0.16 at most.", "p-type limit: 2.19 eV, counted from the valence-band top into the gap. With the Fermi level there, Ta on Ga (2+) costs nothing. This is in the growth that favours p-type doping most, with chemical potentials, counted from the elements at 0 K, of −3.57 eV for Ga, −8.16 eV for Ta and −1.10 eV for O, in equilibrium with O₂ gas at 1000 K and 1 bar and solid Ga₂O₃ from the Materials Project.", "In that growth, with the Fermi level at the valence-band top, the formation energies, in the order in which the donors would pin it, are −4.37 eV for Ta on Ga (2+), −4.50 eV for interstitial Ga (3+), −7.43 eV for interstitial Ta (5+), −2.35 eV for the O vacancy (2+), −5.15 eV for Ga on O (5+), −3.62 eV for interstitial Ta (4+, spin 1/2), −5.06 eV for Ta on O (7+), −2.80 eV for Ga on O (4+, spin 1/2), −3.15 eV for Ta on O (6+, spin 1/2), −2.16 eV for Ta on O (5+), −0.74 eV for Ga on O (3+), −0.03 eV for Ta on Ga (+, spin 1/2), 0.41 eV for interstitial Ga (2+, spin 1/2), 0.85 eV for Ta on O (4+, spin 1/2), 4.09 eV for Ta on O (3+), 1.37 eV for the O vacancy (+, spin 1/2), 3.10 eV for Ga on O (2+, spin 1/2), 5.90 eV for O on Ga (2+, spin 1/2), 7.17 eV for Ta on O (2+, spin 1/2), 7.73 eV for O on Ta (2+, spin 3/2), 4.57 eV for interstitial Ga (+), 6.75 eV for O on Ga (+, spin 1), 6.82 eV for Ga on O (+), 8.69 eV for O on Ta (+, spin 1) and 10.90 eV for Ta on O (+). Ta on Ga (2+) has 6 O at 1.92 to 2.08 Å, where Ga had 6 O at 1.95 to 2.04 Å.", "n-type limit: 0.59 eV, counted from the conduction-band bottom into the gap. With the Fermi level there, Ga on Ta (2−) costs nothing. This is in the growth that favours n-type doping most, with chemical potentials, counted from the elements at 0 K, of 0.00 eV for Ga, −1.97 eV for Ta and −3.54 eV for O, in equilibrium with elemental Ga and solid Ta₂O₅ (structure by analogy). The limit depends on how stable solid Ta₂O₅ really is, for which only a predicted structure was used.", "In that growth, with the Fermi level at the conduction-band bottom, the formation energies, in the order in which the acceptors would pin it, are −1.18 eV for Ga on Ta (2−), −1.22 eV for the Ga vacancy (3−), −0.04 eV for the Ta vacancy (5−), 1.35 eV for interstitial O (2−), 2.94 eV for the Ta vacancy (4−, spin 1/2), 5.20 eV for O on Ga (5−), 5.42 eV for O on Ta (5−), 4.09 eV for O on Ga (3−), 5.12 eV for Ga on O (3−), 3.42 eV for the Ga vacancy (2−, spin 1/2), 7.25 eV for O on Ta (4−, spin 1/2), 5.63 eV for Ta on O (3−), 2.58 eV for Ga on Ta (−, spin 1/2), 5.47 eV for Ga on O (2−, spin 1/2), 5.65 eV for Ta on O (2−, spin 1/2), 9.37 eV for O on Ta (3−), 6.90 eV for O on Ga (2−, spin 1/2), 4.27 eV for interstitial O (−, spin 1/2), 5.07 eV for Ga on O (−), 11.54 eV for O on Ta (2−, spin 1/2), 6.07 eV for Ta on O (−), 10.25 eV for O on Ga (−) and 14.78 eV for O on Ta (−). Where a defect costs more at a greater charge, by these energies it never takes that charge with the Fermi level in the gap. Ga on Ta (2−) has 6 O at 1.91 to 2.17 Å, where Ta had 6 O at 1.90 to 2.12 Å.", "O on Ga (3+) and O on Ta (3+) are left out, since each doesn't hold that charge here, and takes electrons from the valence band or from distant atoms. O on Ga (4−), O on Ta (7−), O on Ta (6−), Ga on Ta (4−) and Ga on Ta (3−) are left out, since each doesn't hold that charge here, and gives electrons to the conduction band or to distant atoms. Whether a defect holds a charge was tested only in PBEsol or r²SCAN, so a state that is left out might be held with the Fermi level between r²SCAN's band edge and HSE06's. A hole or an electron in a wide orbital that is made of a band's own states is taken to move with that band's edge from r²SCAN to HSE06. The formation energies above include that change, which is 0.32 eV for interstitial Ga (2+, spin 1/2) and 0.75 eV for the Ga vacancy (2−, spin 1/2)."]}, "run_times": {"this_property": ["Our DFT code, r²SCAN single point (12 atoms, 72 k-points): 7 s on 4 vCPUs (Intel Xeon 6975P-C).", "Our DFT code, HSE06 single point with band energies (12 atoms, 48 k-points, bands at 11 k-points): 92 s on 16 vCPUs (AMD EPYC).", "Our DFT code, r²SCAN single point with band energies (12 atoms, 160 k-points, bands at 4 k-points): 10 s on 4 vCPUs (AMD EPYC).", "Our DFT code, r²SCAN DFPT Γ-point phonons, permittivity and Born charges with their ground state (12 atoms, 72 k-points, further k-points of its own for the field's response): 22 s on 16 vCPUs (AMD EPYC).", "pydefect, finite-size charge corrections, 181 runs: 2 to 4 s each on 4 vCPUs, summing to 7.9 min.", "Its runs, timed or not, include those on the perfect crystal, and any on an element, but not those behind its hull of competing phases."]}}